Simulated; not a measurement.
{"formula": "Na2TlReCl8", "space_group": "P2/m", "property": "band gap", "method": {"name": "HSE06, without phonons or spin–orbit coupling", "program": "dft", "known_error": "In our one test on a magnet of a 4d or 5d metal HSE06's gap was about 2 eV wider than the measured one, and in 44 magnetic insulators of 3d metals it missed by 0.7 eV on average."}, "notes": ["Whether the gap is direct is judged in the zone of the magnetic cell, which is twice as large as the crystal's primitive cell and folds its bands.", "Spin–orbit coupling, which is left out, may change this gap.", "The remaining notes are on the crystal's structure and ground state.", "The magnetic orders were compared without spin–orbit coupling, which is strong on Re, and can change which is lowest.", "r²SCAN+rVV10 can choose the wrong magnetic order, or give one to a crystal that really has none."], "values": {"band_gap_eV": 0.85, "gap_type": "indirect, but nearly direct", "least_direct_gap_eV": 0.86, "band_gap_with_spin_orbit_eV": null}, "structure": {"cell": {"a": 5.905, "b": 8.301, "c": 6.285, "beta": 91.76}, "sites": [["Na", "2i", 0, 0.26, 0], ["Tl", "1g", 0.5, 0, 0.5], ["Re", "1h", 0.5, 0.5, 0.5], ["Cl", "2m", 0.2062, 0, 0.1708], ["Cl", "2n", 0.268, 0.5, 0.1866], ["Cl", "4o", 0.2745, 0.2964, 0.6445]], "relaxed_in": "r²SCAN+rVV10", "starting_structure": "a calculated one from the Alexandria database"}, "ground_state": {"method": "r²SCAN+rVV10", "program": "dft", "energy_above_hull_meV_per_atom": 78, "band_gap_eV": 0.29, "band_gap_with_spin_orbit_eV": 0.29, "magnetic_order": "antiferromagnetic"}, "notes_on_the_results": {"notes": ["HSE06 with spin–orbit coupling isn't set up here for magnets. The change that the coupling makes in r²SCAN+rVV10 would leave a gap of 0.85 eV, but what it does to this partly filled shell there needn't hold in HSE06."]}, "run_times": {"this_property": ["HSE06 single point with band energies, 2 runs (24 atoms, 18 k-points, spin-polarised): 29 s (bands at 10 k-points) and 31 s (bands at 7 k-points) on 32 vCPUs (AMD EPYC).", "PBEsol+U single point (24 atoms, 4 k-points, spin-polarised): 6 s on 4 vCPUs (AMD EPYC).", "HSE06 single point (24 atoms, 18 k-points, spin-polarised): 20 s on 32 vCPUs (AMD EPYC).", "Together these used 43 vCPU-minutes."]}}